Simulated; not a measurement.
{"formula": "InGa2Se4", "space_group": "P-42m", "property": "optical response and colour of a metal", "method": {"name": "r²SCAN+rVV10", "program": "dft", "known_error": "In our tests on 21 metals, its reflectance near 633 nm missed the measured one by 4 percentage points in the median, but by 19 to 28 in copper, TiN and AuAl₂, and in an earlier test by 38 in VN."}, "notes": ["The spectrum is that of independent particles, without local fields or spin–orbit coupling. The free electrons' damping isn't calculated, but taken as 0.1 eV. The transitions between bands are smeared by 0.1 eV, and their lifetimes, which would smooth peaks and dips, are left out.", "A reflectance is a flat surface's at normal incidence, and the colour is that of its mirror reflection in daylight. They and ε are means over polarisations. The film is free-standing and has that mean ε, and the sunlight is AM1.5G. The sphere is far smaller than the wavelength, and a value for a range is a mean over photon energy.", "The lowest plasmon is taken as the first energy at which ε₁ rises through zero with an ε₂ under 2, or under 5 if that zero is sharp. The strongest peak of energy loss can lie far higher."], "structure": {"cell": {"a": 5.643, "c": 5.98}, "sites": [["In", "1a", 0, 0, 0], ["Ga", "2f", 0.5, 0, 0.5], ["Se", "4n", 0.2712, 0.2712, 0.2568]], "relaxed_in": "r²SCAN+rVV10", "starting_structure": "a calculated one from the Alexandria database"}, "values": {"unscreened_plasma_energy_of_free_electrons_eV": 3.34, "polarisation_of_plasmon_and_onset": "none, as they are those of the mean ε", "lowest_plasmon_eV": 1.31, "interband_onset_eV": null, "width_of_clear_window_above_plasmon_eV": 0.14, "reflectance_percent": {"450 nm": 24, "550 nm": 15, "633 nm": 9, "650 nm": 9}, "permittivity_at_633_nm": {"ε1": 3.3, "ε2": 0.82}, "interband_ε2": {"0.5 eV": 4.7, "0.75 eV": 4.3, "1 eV": 1.1, "1.25 eV": 0.29, "1.5 eV": 1.3, "2 eV": 0.53, "3 eV": 3.3, "5 eV": 7.6}, "colour_CIELAB": {"L*": 45, "a*": -2, "b*": -19, "C*": 19}, "sunlight_absorbed_by_an_opaque_piece_percent": 68, "daylight_through_a_10_nm_film_percent": 91, "width_of_hyperbolic_range_eV": 0.0, "absorption_of_a_small_sphere_in_water_um2_per_um3": {"400 to 700 nm": 2.8, "700 to 1350 nm": 21}, "mean_interband_ε2_from_800_to_2500_nm": 2.1}, "ground_state": {"method": "r²SCAN+rVV10", "program": "dft", "energy_above_hull_meV_per_atom": 139, "magnetic_order": "none"}, "notes_on_the_results": {"notes": ["The free electrons' plasma energy is 3.34 eV (3.4 across c and 3.3 along c). With the transitions between bands, the lowest plasmon lies at 1.31 eV, where the mean ε₁ rises through zero and ε₂, with the free electrons' part, is 0.87.", "Up to 8 eV, the mean ε₂ of the transitions between bands has local peaks of 1.8 at 1.6 eV, 9.9 at 4.5 eV and 9.4 at 5.8 eV. It is already over 1 at 0.3 eV, the lowest energy that is looked at, so no onset is given. But it falls under 1 higher up. Counting only energies below 5 eV, it stays there longest from 1.86 eV, and that stretch ends at 2.76 eV. It stays under 1 from the plasmon up to 1.45 eV, which is a clear window of 0.14 eV.", "Between 0.5 and 5 eV, a small sphere of it in water absorbs with its most prominent peak at 1.13 eV, where its cross-section for each volume is 109 μm² per μm³ and ε is −3.4 + 0.91i. The sphere's plasmon needs ε₁ near −3.5 and a small ε₂."]}, "run_times": {"this_property": ["r²SCAN+rVV10 single point with independent-particle optics (7 atoms, 320 k-points, 80-point k-mesh for the optics, 107 bands, k·p interpolation between the k-points): 1.9 min on 4 vCPUs (Intel Xeon)."]}}